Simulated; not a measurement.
{"title": "Cl* + H* → HCl(g), at the two atoms of the upper terrace's last dimer (Ge–Cl and Ge–H) on Si(001)-2×1 with rebonded SB steps", "sort": "recombinative desorption", "process": "epitaxy on Si from the vapour, or its doping, pretreatment or contamination", "equation": "Cl* + H* → HCl(g)", "surface": "Si(001)-2×1 with rebonded SB steps: a strip of the top layer, three dimers long, that repeats every eight surface spacings. The steps cross its dimer rows, and the lower terrace's first atoms are bonded to their edges. It is clean but for the reacting site. The site is the two atoms of the upper terrace's last dimer (Ge and Ge), of which the first bears Cl and the second H. In the equation, * marks a group on the surface.", "series": [{"series": "recombinative desorption, as the site changes (reaction: Cl* + H* → HCl(g); crystal: Si; face: (001)-2×1 with rebonded SB steps; cover of the other sites: none; site's atoms: Ge and Ge)", "what_changes": "the site", "here": "at the two atoms of the upper terrace's last dimer (Ge–Cl and Ge–H)"}, {"series": "recombinative desorption, as the site's atoms change (reaction: Cl* + H* → HCl(g); crystal: Si; face: (001)-2×1 with rebonded SB steps; cover of the other sites: none; site: the two atoms of the upper terrace's last dimer)", "what_changes": "the site's atoms", "here": "at the two atoms of the upper terrace's last dimer (Ge–Cl and Ge–H)"}, {"series": "recombinative desorption, as the reaction changes (crystal: Si; face: (001)-2×1 with rebonded SB steps; cover of the other sites: none; site: the two atoms of the upper terrace's last dimer; site's atoms: Ge and Ge)", "what_changes": "the reaction", "here": "Cl* + H* → HCl(g), at the two atoms of the upper terrace's last dimer (Ge–Cl and Ge–H)"}, {"series": "recombinative desorption, as the cover of the other sites changes (reaction: Cl* + H* → HCl(g); crystal: Si; face: (001)-2×1 with rebonded SB steps; at the two atoms of the upper terrace's last dimer (Ge–Cl and Ge–H))", "what_changes": "the cover of the other sites", "here": "none"}], "method": {"slab": "The slab has 7 atomic layers, and was built at the bulk's r²SCAN+rVV10 lattice constants. Its lowest two layers are held, as is the underside's ending of H. The top's reconstruction and cover were chosen, and weren't tested against others. For this record DFT relaxed all but the 128 held atoms of the slab's 270 (Ge₂Si₂₀₂H₆₅Cl), in a periodic cell of 15.37 by 30.75 Å at 90° (4.73 nm²) that is 25 Å high.", "dft": "Plane-wave PAW DFT in our DFT code, with a cutoff of 510 eV (around which the plane waves fade out), the single k-point (0.25, 0.25), Gaussian smearing of 0.02 eV and a dipole correction. Each gas is one molecule in a box, at the same cutoff. Structures were converged on r²SCAN+rVV10's own forces, to 0.03 eV/Å unless a doubt says otherwise, by our optimiser, in which a learned potential only chooses the next point. Each energy is then a single point with a search for lower electronic states, magnetic ones included. The values in HSE06-D3(BJ), rev-vdW-DF2 and RPBE are such single points on r²SCAN+rVV10's structures, and not those methods' own minima or saddles. RPBE has no dispersion term, so can put a state that dispersion binds, as it does a large adsorbed molecule, far too high.", "search": "Paths were searched with the potential PET-MAD (PET-MAD-S 1.6, learned from r²SCAN without spin), with D3(BJ) added. From 3 choices of reacting atoms it relaxed 189 poses with the bonds half made, tried to climb from 3 of them to saddles, and drove the bonds from 20 other starts, and found 23 paths, repeats included. 2 of the lowest paths were then tried in DFT. The record gives one that runs downhill from the gas if there is one, and otherwise the lowest, preferring those without side reactions. Each saddle has a negative curvature in DFT, and was followed down on both sides. A lower path, or another reaction altogether, may exist.", "zero_point_terms": "They are harmonic, from the vibrations of 8 atoms at and around the reacting bonds, with all the others held. Each is for r²SCAN+rVV10's own states, and needn't suit a method whose value is between others.", "warnings": "The optimiser's points go through the program's interface for dynamics, which can warn of a trajectory's energy whenever the search jumps to an unrelated structure. A real change of electronic state at a given structure shows against its single point, and is then listed as a doubt."}, "known_errors": ["This sort of step missed our check against measurements. Against 6 measured barriers to the desorption of H₂ from Si, Ge and diamond, and of HCl and HBr from Ge, with zero-point terms added and the lowest of our mechanisms for each, r²SCAN+rVV10 was off by 0.33 eV on average (15% of their mean size), and too high in 4. On the same structures the error was 0.34 eV (15%) in HSE06-D3(BJ), 0.43 eV (19%) in rev-vdW-DF2, 0.49 eV (21%) in RPBE. Of 8 differences over 0.3 eV between those cases, r²SCAN+rVV10 had the right sign in 8, and was off by 0.63 eV (39%) on average. Most of the references rest on desorption peaks with an assumed prefactor, and are uncertain by about 15%. The largest misses, on diamond, are each for one mechanism. ", "In 94 random steps of this kind, a second search with two to four times the tries found a path more than 0.1 eV lower, or one with no barrier, in 6, where barriers averaged 1.0 eV. Six slower ones hadn't ended, and neither search can find a mechanism that wasn't among its routes.", "On our structures, mostly of non-metals, VASP's single points repeated 133 of r²SCAN+rVV10's barriers to 0.008 eV on average (1% of their mean size), and 159 reaction energies to 0.012 eV (1%). A finer k-mesh moved such values by under 0.01 eV on average (under 1%), and by 0.17 eV at most.", "Energies are electronic ones, extrapolated to no smearing, with no zero-point, thermal or entropy terms and no spin–orbit coupling. They hold for this slab and coverage, and the slab's size wasn't varied for this case."], "doubts": ["Some of these results are doubtful; see the notes after them."], "reacting_bonds": {"site_and_mechanism": "the two groups join and leave", "bonds_to_form": ["Cl270–H269"], "bonds_to_break": ["Ge4–H269"], "pairs_that_the_search_drew_together": ["Ge4–Cl270"], "bonds_free_to_break_or_stay": ["Ge3–Cl270"]}, "outcome": "One saddle was found on the path. The path's largest rise is from the surface before the step to the products apart.", "values": [{"quantity": "barrier", "definition": "The energy of the saddle less that of the surface before the step.", "eV": {"r²SCAN+rVV10": 1.83, "HSE06-D3(BJ)": 1.81, "rev-vdW-DF2": 1.53, "RPBE": 1.5}, "agreement": "The slab's 3 methods with dispersion span 0.30 eV, or 16% of r²SCAN+rVV10's value.", "zero_point_term_to_add_eV": {"r²SCAN+rVV10": -0.03}}, {"quantity": "reverse barrier", "definition": "The energy of the saddle less that of the path's end.", "eV": {"r²SCAN+rVV10": 0.07, "HSE06-D3(BJ)": 0.09, "rev-vdW-DF2": 0.11, "RPBE": 0.08}, "agreement": "The slab's 3 methods with dispersion span 0.04 eV.", "zero_point_term_to_add_eV": {"r²SCAN+rVV10": 0.0}}, {"quantity": "largest rise", "definition": "Each method's own largest rise from one state to a later one, between the reactants and the products, among the states that it calculated. In r²SCAN+rVV10 it's from the surface before the step to the products apart.", "eV": {"r²SCAN+rVV10": 1.94, "HSE06-D3(BJ)": 1.89, "rev-vdW-DF2": 1.6, "RPBE": 1.5}, "agreement": "The slab's 3 methods with dispersion span 0.34 eV, or 18% of r²SCAN+rVV10's value.", "zero_point_term_to_add_eV": {"r²SCAN+rVV10": -0.06}}, {"quantity": "reaction energy", "definition": "The energy of the products apart less that of the surface before the step. It's negative where the step releases energy. The surface after is the lowest of 3 relaxed forms.", "eV": {"r²SCAN+rVV10": 1.94, "HSE06-D3(BJ)": 1.89, "rev-vdW-DF2": 1.6, "RPBE": 1.32}, "agreement": "The slab's 3 methods with dispersion agree on the sign, and span 0.34 eV, or 18% of r²SCAN+rVV10's value. RPBE, without dispersion, has the same sign as r²SCAN+rVV10.", "zero_point_term_to_add_eV": {"r²SCAN+rVV10": -0.06}}, {"quantity": "reaction energy before anything leaves", "definition": "The energy of the path's end less that of the surface before the step.", "eV": {"r²SCAN+rVV10": 1.76, "HSE06-D3(BJ)": 1.72, "rev-vdW-DF2": 1.41, "RPBE": 1.42}, "agreement": "The slab's 3 methods with dispersion agree on the sign, and span 0.35 eV, or 20% of r²SCAN+rVV10's value. RPBE, without dispersion, has the same sign as r²SCAN+rVV10.", "zero_point_term_to_add_eV": {"r²SCAN+rVV10": -0.03}}, {"quantity": "desorption energy of what leaves", "definition": "The energy of the products apart less that of the path's end. It includes the surface's relaxation afterwards, and no barrier to it was searched for.", "eV": {"r²SCAN+rVV10": 0.18, "HSE06-D3(BJ)": 0.17, "rev-vdW-DF2": 0.19, "RPBE": -0.1}, "agreement": "The slab's 3 methods with dispersion agree on the sign, and span 0.02 eV, or 11% of r²SCAN+rVV10's value. RPBE, without dispersion, has the opposite sign to r²SCAN+rVV10.", "zero_point_term_to_add_eV": {"r²SCAN+rVV10": -0.03}}], "rate_constants": {"about": "log₁₀ of rates in s⁻¹ over one saddle at one site, by harmonic transition-state theory. Each takes its method's energies, and r²SCAN+rVV10's quantum vibrations of the atoms that the zero-point terms cover, with those under 50 cm⁻¹ raised to that. The spread is that of the methods with dispersion. It isn't the whole error, since tunnelling, other paths, anharmonic motion and the other atoms' entropy are left out. None is given where a barrier is too low for the theory, or from a molecule that the method binds by under 3kT. They haven't been checked against measurements, and aren't rates of growth or etching.", "tables": [{"of": "From the surface before the step over the saddle. The products lie above this saddle, so the whole step can be far slower.", "rates": [{"celsius": 400, "log10_per_second": {"r²SCAN+rVV10": 0.8, "HSE06-D3(BJ)": 1.0, "rev-vdW-DF2": 3.0, "RPBE": 3.2}, "spread_in_decades": 2.2}, {"celsius": 600, "log10_per_second": {"r²SCAN+rVV10": 4.0, "HSE06-D3(BJ)": 4.1, "rev-vdW-DF2": 5.7, "RPBE": 5.9}, "spread_in_decades": 1.7}, {"celsius": 800, "log10_per_second": {"r²SCAN+rVV10": 6.0, "HSE06-D3(BJ)": 6.1, "rev-vdW-DF2": 7.4, "RPBE": 7.5}, "spread_in_decades": 1.4}, {"celsius": 1000, "log10_per_second": {"r²SCAN+rVV10": 7.3, "HSE06-D3(BJ)": 7.4, "rev-vdW-DF2": 8.5, "RPBE": 8.6}, "spread_in_decades": 1.2}]}]}, "notes": ["HSE06-D3(BJ)'s values are less sure, since the program warned of the surface before the step, the saddle, the path's end and the surface after the step (dispersion reference change)."], "states": {"about": "All of these are r²SCAN+rVV10's, unless a key names another method. An atom's number is its place in the cell, and a bonded neighbour is any atom within about 1.3 times the sum of the covalent radii, which at a saddle can be a mere contact. Energies count from the surface before the step, with any arriving gas far away. An imaginary wavenumber is from DFT's curvature along a direction that the optimiser's model gave, so its size is a lower limit. Stiff vibrations are the harmonic ones above 1300 cm⁻¹, of the atoms around the reacting bonds alone. Bader's charges are left out where their basins were doubtful, and on a slab with covalent bonds between like atoms, where their signs can mislead. Löwdin's are on another scale, and are too positive by the electrons that their orbitals miss, as their mean shows. Atoms' moments are Hirshfeld's. A slab's gap and edges are those of the whole thin slab at its k-points, surface states and underside included, so they aren't the material's own. Those points omit Γ, so they can overstate even the slab's gap, and serve only to compare states. Where a molecule has no bound empty level, its LUMO is a state of its box. The dipole is the whole cell's, and is positive where its positive end is on top.", "in_order": [{"state": "the surface before the step", "is": "a minimum", "energy_eV": 0.0, "lengths_Å": {"Cl270–H269": 3.79, "Ge4–H269": 1.54, "Ge4–Cl270": 3.88, "Ge3–Cl270": 2.19}, "stiff_vibrations_per_cm": [2068], "bonded_neighbours_Å": {"Ge3": "Cl270 2.19, Si27 2.48, Si31 2.51, Ge4 2.52", "Ge4": "H269 1.54, Si28 2.46, Si32 2.48, Ge3 2.52", "H269": "Ge4 1.54", "Cl270": "Ge3 2.19"}, "loewdin_charges_e": {"Ge3": 0.29, "Ge4": 0.07, "H269": 0.0, "Cl270": -0.26, "mean of all atoms": 0.04}, "moments_muB": {"cell": 0.0, "Si8": 0.17, "Si7": -0.17}, "gap_eV": {"r²SCAN+rVV10": 0.39, "HSE06-D3(BJ)": 0.67}, "band_edges_from_the_vacuum_eV": {"r²SCAN+rVV10": {"highest_filled": -5.12, "lowest_empty": -4.73}, "HSE06-D3(BJ)": {"highest_filled": -5.22, "lowest_empty": -4.55}}, "dipole_e_Å": -0.56}, {"state": "the path's start", "is": "a minimum", "energy_eV": 0.0, "lengths_Å": {"Cl270–H269": 3.8, "Ge4–H269": 1.54, "Ge4–Cl270": 3.88, "Ge3–Cl270": 2.19}}, {"state": "the saddle", "is": "a saddle", "energy_eV": 1.83, "lengths_Å": {"Cl270–H269": 1.29, "Ge4–H269": 3.61, "Ge4–Cl270": 4.09, "Ge3–Cl270": 2.92}, "angles_deg": {"Ge4–H269–Cl270": 103, "Ge3–Cl270–H269": 87}, "imaginary_wavenumber_per_cm": 95, "stiff_vibrations_per_cm": [2894], "bonded_neighbours_Å": {"Ge3": "Si27 2.46, Si31 2.53, Ge4 2.53", "Ge4": "Ge3 2.53, Si28 2.55, Si32 2.55", "H269": "Cl270 1.29", "Cl270": "H269 1.29"}, "loewdin_charges_e": {"Ge3": 0.16, "Ge4": -0.15, "H269": 0.29, "Cl270": -0.08, "mean of all atoms": 0.04}, "moments_muB": {"cell": 0.0, "Si24": 0.25, "Si23": -0.2, "Si21": -0.14}, "gap_eV": {"r²SCAN+rVV10": 0.31, "HSE06-D3(BJ)": 0.63}, "dipole_e_Å": -0.1}, {"state": "the path's end", "is": "a minimum", "energy_eV": 1.76, "lengths_Å": {"Cl270–H269": 1.33, "Ge4–H269": 4.19, "Ge4–Cl270": 4.06, "Ge3–Cl270": 2.91}, "stiff_vibrations_per_cm": [2242], "bonded_neighbours_Å": {"Ge3": "Si27 2.48, Si31 2.53, Ge4 2.54", "Ge4": "Ge3 2.54, Si28 2.55, Si32 2.56", "H269": "Cl270 1.33", "Cl270": "H269 1.33"}, "loewdin_charges_e": {"Ge3": 0.18, "Ge4": -0.11, "H269": 0.23, "Cl270": -0.11, "mean of all atoms": 0.04}, "moments_muB": {"cell": 0.0, "Si24": 0.27, "Si23": -0.22, "Si21": -0.15}, "gap_eV": {"r²SCAN+rVV10": 0.29, "HSE06-D3(BJ)": 0.58}, "dipole_e_Å": -0.35}, {"state": "the surface after the step", "is": "a minimum", "bonded_neighbours_Å": {"Ge3": "Ge4 2.53, Si27 2.56, Si31 2.57", "Ge4": "Si28 2.42, Si32 2.52, Si59 2.96, Ge3 2.53"}, "loewdin_charges_e": {"Ge3": -0.1, "Ge4": 0.15, "mean of all atoms": 0.04}, "moments_muB": {"cell": 0.0, "Si8": -0.2, "Si7": 0.16}, "gap_eV": {"r²SCAN+rVV10": 0.37, "HSE06-D3(BJ)": 0.64}, "band_edges_from_the_vacuum_eV": {"r²SCAN+rVV10": {"highest_filled": -5.04, "lowest_empty": -4.67}, "HSE06-D3(BJ)": {"highest_filled": -5.14, "lowest_empty": -4.5}}, "dipole_e_Å": -0.35}, {"state": "the leaving gas", "is": "a molecule of HCl", "lengths_Å": {"Cl270–H269": 1.28}, "stiff_vibrations_per_cm": [2972], "bonded_neighbours_Å": {"H269": "Cl270 1.28", "Cl270": "H269 1.28"}, "loewdin_charges_e": {"H269": 0.28, "Cl270": -0.19, "mean of all atoms": 0.05}, "homo_lumo_gap_eV": {"r²SCAN+rVV10": 7.77, "HSE06-D3(BJ)": 8.29}}]}, "structures": {"about": "Positions in Å of the reacting groups and the atoms that hold them, with the vacuum along +z. The slab is periodic in its plane, so two bonded atoms may be printed a cell apart. The minima and saddles are r²SCAN+rVV10's.", "the path's start": "Ge3 8.39 15.02 14.93; Ge4 10.90 14.97 14.96; Si27 7.73 13.09 13.53; Si28 11.46 13.01 13.58; Si31 7.78 17.18 13.81; Si32 11.44 17.11 13.83; H269 11.35 15.01 16.43; Cl270 7.58 15.03 16.97", "the saddle": "Ge3 8.62 15.01 14.65; Ge4 11.06 14.95 15.32; Si27 7.70 13.03 13.53; Si28 11.47 13.08 13.64; Si31 7.79 17.24 13.77; Si32 11.45 17.01 13.86; H269 8.49 16.18 17.54; Cl270 7.52 15.37 17.33", "the path's end": "Ge3 8.61 15.07 14.68; Ge4 11.06 14.96 15.33; Si27 7.70 13.06 13.55; Si28 11.48 13.09 13.65; Si31 7.80 17.27 13.72; Si32 11.45 17.01 13.85; H269 7.89 17.35 16.67; Cl270 7.67 16.16 17.21"}, "notes_on_the_results": {"doubts": ["Each slab's structure was made without spin, and wasn't made again where a single point found a lower state, to keep the steps buckled. ", "At the saddle none of the step's own bonds is clearly forming or breaking: each is either well beyond a bond's length or little changed by the unstable mode, in which H269 moves most. So it's either a very loose saddle or that of another motion on the way, such as a group's turning. Values that rest on it are this path's, and a better path may lie lower.", "The single point of the saddle has a force of 0.19 eV/Å, where the run that made its structure had 0.00. That run had no spin, and the single point has moments.", "The single point of the path's end has a force of 0.23 eV/Å, where the run that made its structure had 0.01. That run had no spin, and the single point has moments.", "The single point of the surface after the step has a force of 0.13 eV/Å, where the run that made its structure had 0.02. That run had no spin, and the single point has moments."]}, "run_times": ["relaxations with the learned potential PET-MAD and D3(BJ) (270 atoms): 87 s on 8 vCPUs (Intel Xeon).", "r²SCAN+rVV10 relaxation in our DFT code, with the learned potential PET-MAD choosing the steps, 6 runs (268 to 270 atoms): 273 to 1,189 s each on 16 vCPUs (AMD EPYC, Intel Xeon).", "a run of our DFT code that needed more memory, 11 runs (268 to 270 atoms): 218 to 1,136 s each on 16 vCPUs (AMD EPYC, Intel Xeon).", "r²SCAN+rVV10 single point in our DFT code, with a search for lower electronic states, 8 runs (268 to 270 atoms): 1,706 to 8,746 s each on 32 vCPUs (AMD EPYC, AMD EPYC 9755, Intel Xeon).", "search for the step's paths with the learned potential PET-MAD and D3(BJ) (270 atoms): 5,864 s on 16 vCPUs (AMD EPYC).", "r²SCAN+rVV10 search for saddles and their ends in our DFT code, with the learned potential PET-MAD choosing the steps (270 atoms): 12,614 s on 16 vCPUs (AMD EPYC).", "r²SCAN+rVV10 single point in our DFT code, with a search for lower electronic states (268 atoms): 1,189 s on 60 vCPUs (AMD EPYC).", "r²SCAN+rVV10 relaxation of a molecule in our DFT code, with the learned potential PET-MAD choosing the steps (2 atoms): 20 s on 8 vCPUs (AMD EPYC).", "r²SCAN+rVV10 single point of a molecule in our DFT code, with a search for lower electronic states (2 atoms): 44 s on 8 vCPUs (Intel Xeon).", "rev-vdW-DF2 single point of a molecule in our DFT code, with a search for lower electronic states (2 atoms): 15 s on 8 vCPUs (AMD EPYC).", "RPBE single point of a molecule in our DFT code, with a search for lower electronic states (2 atoms): 12 s on 8 vCPUs (AMD EPYC 9755).", "HSE06-D3(BJ) single point of a molecule in our DFT code, with a search for lower electronic states (2 atoms): 16 s on 8 vCPUs (AMD EPYC).", "rev-vdW-DF2 single point in our DFT code, with a search for lower electronic states (270 atoms): 542 s on 32 vCPUs (AMD EPYC 9755).", "RPBE single point in our DFT code, with a search for lower electronic states (270 atoms): 811 s on 16 vCPUs (Intel Xeon 6975P-C).", "HSE06-D3(BJ) single point in our DFT code, with a search for lower electronic states (270 atoms): 73 s on one H100.", "rev-vdW-DF2 single points on 3 structures in our DFT code, with a search for lower electronic states (270 atoms): 1,798 s on 32 vCPUs (AMD EPYC 9755).", "RPBE single points on 3 structures in our DFT code, with a search for lower electronic states (270 atoms): 5,893 s on 16 vCPUs (Intel Xeon).", "HSE06-D3(BJ) single points on 3 structures in our DFT code, with a search for lower electronic states (270 atoms): 305 s on one H100.", "r²SCAN+rVV10 force constants by finite differences in our DFT code, 4 runs (268 to 270 atoms): 1,523 to 5,481 s each on 16 vCPUs (AMD EPYC, AMD EPYC 9755, Intel Xeon).", "r²SCAN+rVV10 force constants by finite differences in our DFT code (2 atoms): 31 s on 8 vCPUs (AMD EPYC)."]}